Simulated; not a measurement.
{"formula": "Ba2AuZn3Al4", "space_group": "P-4m2", "property": "plasma frequency and Fermi velocity", "method": {"name": "r²SCAN", "program": "The DFT code and BoltzTraP2 26.3.1", "known_error": "In our tests on 28 metals, its plasma frequencies missed the measured ones by 13% in the median and were mostly too high, most of all in the magnets Fe and FeSn, at 1.7 and 2.6 times the measured."}, "notes": ["BoltzTraP2 interpolated the bands from 594 irreducible k-points. The sums over the Fermi surface are at 300 K, without spin–orbit coupling. The plasma frequency is Drude's, unscreened. All electrons are taken to have one mean free path λ, which isn't calculated. Correlations that make electrons heavier are left out."], "structure": {"cell": {"a": 4.517, "c": 11.09}, "sites": [["Ba", "2g", 0, 0.5, 0.2484], ["Au", "1a", 0, 0, 0], ["Zn", "1b", 0.5, 0.5, 0], ["Zn", "2g", 0, 0.5, 0.6297], ["Al", "1c", 0.5, 0.5, 0.5], ["Al", "1d", 0, 0, 0.5], ["Al", "2g", 0, 0.5, 0.8816]], "relaxed_in": "r²SCAN", "starting_structure": "a calculated one from the Alexandria database"}, "values": {"plasma_frequency_eV": 4.81, "rms_fermi_velocity_1e5_m_per_s": 6.39, "resistivity_times_mean_free_path_1e-16_ohm_m2": 14.3, "lowest_plasma_frequency_eV": 3.69, "highest_plasma_frequency_eV": 5.28, "resistivity_times_mean_free_path_along_best_axis_1e-16_ohm_m2": 11.8, "resistivity_times_mean_free_path_along_worst_axis_1e-16_ohm_m2": 24.5}, "ground_state": {"method": "r²SCAN", "program": "dft", "energy_above_hull_meV_per_atom": 57, "magnetic_order": "none"}, "notes_on_the_results": {"notes": ["The plasma frequency is 5.28 eV in the ab plane and 3.69 along c, with a root mean square of 4.81. On their own k-mesh, these sums have 0.49 states per eV and atom at the Fermi level.", "The resistivity times λ is 11.8 × 10⁻¹⁶ Ω m² in the ab plane and 24.5 along c, with a harmonic mean of 14.3."]}, "run_times": {"this_property": ["r²SCAN single point with band energies (10 atoms, 196 k-points, bands at 42 k-points): 18 s on 4 vCPUs (AMD EPYC).", "r²SCAN single point with band energies, 6 runs (10 atoms, 196 k-points): from 11 s (bands at 105 k-points) to 22 s (bands at 320 k-points) on 16 vCPUs, summing to 1.7 min.", "BoltzTraP2, band interpolation and Boltzmann transport, 4 runs (10 atoms, 6 bands): from 5 s (42 irreducible k-points) to 8 s (594 irreducible k-points) on 4 vCPUs (AMD EPYC), summing to 27 s.", "Together these used 30 vCPU-minutes."]}}